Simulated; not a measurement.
{"series": "β-Hydride elimination from NHMe in MMe3(NHMe), in the gas", "what_changes": "the central atom, M", "about": "These values are gathered from the members' own records, and the series may have further members that aren't given here. A pair of members is compared in the methods that have both. The methods disagree on it if two put it in opposite orders, each by more than any stated margin, and it's otherwise too close to tell if one is within that margin. Signs are counted likewise. A percentage is null where the mean size is within the margin. Agreement between methods doesn't show that they're right.", "quantities": [{"quantity": "the reaction's enthalpy at 298 K, in kJ/mol", "methods_and_checks": ["Single points, in Gaussian bases, on PBE0-D3(BJ) structures, with shared vibrational and spin–orbit terms. CCSD(T) is in a triple-zeta basis, with MP2's correction to quadruple zeta. A member may never have been made. The check that follows covers only the members that are marked as within it. On 16 measured enthalpies of reductive elimination (of H2, CH4, SiH4 or a halogen, mostly from groups 13 and 14), ωB97M-V is off by a mean of 11 kJ/mol (3.7%), and passes the marks that were set beforehand."], "members": [{"member": "SiMe3(NHMe)", "ωB97M-V": 164.3, "PBE0-D3(BJ)": 173.2, "r²SCAN-D4": 167.7, "ωB97M(2)": 162.7, "CCSD(T)": 158.5}, {"member": "GeMe3(NHMe)", "ωB97M-V": 116.3, "PBE0-D3(BJ)": 126.8, "r²SCAN-D4": 120.5, "ωB97M(2)": 117.7, "CCSD(T)": 113.9}, {"member": "SnMe3(NHMe)", "ωB97M-V": 102.6, "PBE0-D3(BJ)": 113.3, "r²SCAN-D4": 108.6, "ωB97M(2)": 104.7, "CCSD(T)": 101.5}], "agreement": {"margin": 4.0, "all methods": {"on_each_member's_sign": {"agree": 3, "disagree": 0}, "on_each_pair's_order": {"agree": 3, "disagree": 0}}, "PBE0-D3(BJ) against ωB97M-V": {"on_each_member's_sign": {"agree": 3, "disagree": 0}, "on_each_pair's_order": {"agree": 3, "disagree": 0}, "mean_difference": 10.0, "mean_absolute_difference_as_percent_of_the_mean_size": 7.9, "mean_absolute_difference_in_changes_between_members_as_percent_of_their_mean_size": 2.9}, "r²SCAN-D4 against ωB97M-V": {"on_each_member's_sign": {"agree": 3, "disagree": 0}, "on_each_pair's_order": {"agree": 3, "disagree": 0}, "mean_difference": 4.53, "mean_absolute_difference_as_percent_of_the_mean_size": 3.5, "mean_absolute_difference_in_changes_between_members_as_percent_of_their_mean_size": 4.2}, "ωB97M(2) against ωB97M-V": {"on_each_member's_sign": {"agree": 3, "disagree": 0}, "on_each_pair's_order": {"agree": 3, "disagree": 0}, "mean_difference": 0.633, "mean_absolute_difference_as_percent_of_the_mean_size": 1.3, "mean_absolute_difference_in_changes_between_members_as_percent_of_their_mean_size": 6.0}, "CCSD(T) against ωB97M-V": {"on_each_member's_sign": {"agree": 3, "disagree": 0}, "on_each_pair's_order": {"agree": 3, "disagree": 0}, "mean_difference": -3.1, "mean_absolute_difference_as_percent_of_the_mean_size": 2.4, "mean_absolute_difference_in_changes_between_members_as_percent_of_their_mean_size": 7.6}}}, {"quantity": "the saddle point's enthalpy over the separate reactants at 298 K, in kJ/mol", "methods_and_checks": ["Single points, in Gaussian bases, on PBE0-D3(BJ) structures, with shared vibrational and spin–orbit terms. CCSD(T) is in a triple-zeta basis, with MP2's correction to quadruple zeta. A member may never have been made. The check that follows covers only the members that are marked as within it. A check on 9 measured activation energies (of β-hydride elimination from alkyls of B, Al and Ga, and of the decay of SiH4, Si2H6 and GeH4) missed its marks, as only 5 gave a saddle in PBE0. With ωB97M-V added for such saddles, 9 of the same cases give one, and ωB97M-V is off by a mean of 10 kJ/mol (6.3%), and most on Si2H6, whose saddle lies under its products. Its changes between like molecules are 83% off, and too few are clear for a verdict."], "members": [{"member": "SiMe3(NHMe)", "ωB97M-V": 336.8, "PBE0-D3(BJ)": 328.0, "r²SCAN-D4": 320.6, "ωB97M(2)": 341.4, "CCSD(T)": 340.7}, {"member": "GeMe3(NHMe)", "ωB97M-V": 315.1, "PBE0-D3(BJ)": 306.9, "r²SCAN-D4": 298.1, "ωB97M(2)": 321.2, "CCSD(T)": 321.5}, {"member": "SnMe3(NHMe)", "ωB97M-V": 254.9, "PBE0-D3(BJ)": 246.8, "r²SCAN-D4": 233.9, "ωB97M(2)": 259.7, "CCSD(T)": 258.2}], "agreement": {"margin": 4.0, "all methods": {"on_each_member's_sign": {"agree": 3, "disagree": 0}, "on_each_pair's_order": {"agree": 3, "disagree": 0}}, "PBE0-D3(BJ) against ωB97M-V": {"on_each_member's_sign": {"agree": 3, "disagree": 0}, "on_each_pair's_order": {"agree": 3, "disagree": 0}, "mean_difference": -8.37, "mean_absolute_difference_as_percent_of_the_mean_size": 2.8, "mean_absolute_difference_in_changes_between_members_as_percent_of_their_mean_size": 0.9}, "r²SCAN-D4 against ωB97M-V": {"on_each_member's_sign": {"agree": 3, "disagree": 0}, "on_each_pair's_order": {"agree": 3, "disagree": 0}, "mean_difference": -18.1, "mean_absolute_difference_as_percent_of_the_mean_size": 6.0, "mean_absolute_difference_in_changes_between_members_as_percent_of_their_mean_size": 5.9}, "ωB97M(2) against ωB97M-V": {"on_each_member's_sign": {"agree": 3, "disagree": 0}, "on_each_pair's_order": {"agree": 3, "disagree": 0}, "mean_difference": 5.17, "mean_absolute_difference_as_percent_of_the_mean_size": 1.7, "mean_absolute_difference_in_changes_between_members_as_percent_of_their_mean_size": 1.8}, "CCSD(T) against ωB97M-V": {"on_each_member's_sign": {"agree": 3, "disagree": 0}, "on_each_pair's_order": {"agree": 3, "disagree": 0}, "mean_difference": 4.53, "mean_absolute_difference_as_percent_of_the_mean_size": 1.5, "mean_absolute_difference_in_changes_between_members_as_percent_of_their_mean_size": 3.8}}}]}